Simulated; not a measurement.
{"formula": "Ag3InF8", "space_group": "P1", "property": "altermagnetism and spin splitting", "method": {"name": "r²SCAN", "program": "dft", "known_error": "Its classing of a given order agreed with a second analysis for all 137 antiferromagnets in our tests, so it is as sure as the calculated order and structure."}, "notes": ["The remaining notes are on the crystal's structure and ground state.", "r²SCAN can choose the wrong magnetic order, or give one to a crystal that really has none."], "caution": "The crystal's structure or ground state is in some doubt; see the notes after the results.", "structure": {"cell": {"a": 5.51, "b": 6.142, "c": 6.743, "alpha": 88.45, "beta": 87.12, "gamma": 63.69}, "sites": [["Ag", "1a", 0, 0, 0], ["Ag", "1a", 0.0008, 0.4886, 0.2507], ["Ag", "1a", 0.4933, 0.9981, 0.4943], ["In", "1a", 0.9852, 0.5216, 0.7461], ["F", "1a", 0.1884, 0.134, 0.7388], ["F", "1a", 0.2015, 0.1057, 0.2588], ["F", "1a", 0.222, 0.5729, 0.9437], ["F", "1a", 0.2361, 0.4817, 0.491], ["F", "1a", 0.7013, 0.551, 0.553], ["F", "1a", 0.7846, 0.9071, 0.7342], ["F", "1a", 0.7941, 0.4547, 0.0036], ["F", "1a", 0.7974, 0.8773, 0.2523]], "relaxed_in": "r²SCAN", "starting_structure": "a calculated one from the Alexandria database"}, "values": {"is_altermagnet": false, "largest_spin_moment_within_a_sphere_μB": 0.56}, "ground_state": {"method": "r²SCAN", "program": "dft", "energy_above_hull_meV_per_atom": 78, "magnetic_order": "antiferromagnetic"}, "notes_on_the_results": {"notes": ["In the calculated order, spins are parallel out to 3.52 Å, and opposed in all of the Ag2–Ag3 pairs at 5.13 Å and in all at 5.30 Å. An element's sites are numbered as they come in the structure. The real crystal's pattern can be another.", "It isn't an altermagnet, since a translation takes one spin's atoms to the other's, which makes the two spins' bands the same at every k-point. None of the orders that were searched is one.", "The remaining notes are on the crystal's structure and ground state.", "The crystal's relaxation began in space group C222 with 12 atoms in the primitive cell, and didn't keep that symmetry.", "Without a U, the gap in r²SCAN of a compound with moments on an open d shell can be several times too narrow."]}}